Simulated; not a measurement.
{"formula": "V3Se4", "space_group": "C2/m", "property": "altermagnetism and spin splitting", "method": {"name": "r²SCAN", "program": "dft", "known_error": "Its classing of a given order agreed with a second analysis for all 137 antiferromagnets in our tests, so it is as sure as the calculated order and structure."}, "notes": ["These values belong to the calculated collinear order, which may well not be the real one, and another order would have others.", "The remaining notes are on the crystal's structure and ground state.", "r²SCAN can give a metal moments that are too large, or that the real one lacks, and can choose the wrong order.", "r²SCAN's large moments on V made several metals' volumes over 5% too large in our tests."], "caution": "The crystal's structure or ground state is in some doubt; see the notes after the results.", "structure": {"cell": {"a": 13.31, "b": 3.6, "c": 6.352, "beta": 116.9}, "sites": [["V", "2a", 0, 0, 0], ["V", "4i", 0.2569, 0, 0.2913], ["Se", "4i", 0.1147, 0, 0.448], ["Se", "4i", 0.3647, 0, 0.0259]], "relaxed_in": "r²SCAN", "starting_structure": "a measured one from the Crystallography Open Database"}, "values": {"is_altermagnet": false, "largest_spin_moment_within_a_sphere_μB": 2.0}, "ground_state": {"method": "r²SCAN", "program": "dft", "energy_above_hull_meV_per_atom": 0, "magnetic_order": "antiferromagnetic"}, "notes_on_the_results": {"notes": ["In the calculated order, spins are parallel out to 3.06 Å, and opposed in half of the V2–V2 pairs at 3.28 Å and in all of the V1–V1 pairs at 3.60 Å. An element's sites are numbered as they come in the structure. The real crystal's pattern can be another.", "It isn't an altermagnet, since a translation takes one spin's atoms to the other's, which makes the two spins' bands the same at every k-point. None of the orders that were searched is one.", "The remaining notes are on the crystal's structure and ground state.", "Its volume ends 6% larger than in the measured structure from which it began, which is beyond the usual error.", "In its magnetic order, a distortion strains the crystal by up to 1.1% and shifts atoms by up to 0.04 Å, which is averaged out in the structure that is given.", "The ground state's bands, in r²SCAN, touch or overlap only slightly, and that functional can close a real gap."]}}